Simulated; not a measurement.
{"formula": "Hg2(AsO4)F", "space_group": "C2/c", "property": "point defect", "of": {"defect": "O vacancy", "site": ["O", "8f", 0.1358, 0.2995, 0.3575]}, "method": {"name": "DD-RSH-CAM supercell at one k-point, with the atoms held where r²SCAN left them after a search in PBEsol, and corrected for its size", "program": "VASP 6.6.1, with our DFT code for the band gap and the permittivities, and pydefect 0.10.1 for the correction", "known_error": "Seven anion vacancies' levels were 0.2 eV from measured ones on average."}, "notes": ["Only the nearest neighbours are listed, so longer bonds may be left out.", "In our tests on nine oxides of Zn, Cd or main-group metals, DD-RSH-CAM's gap was always wider than the measured one, by 0.7 eV on average. So this gap may be too wide, and levels may lie nearer one edge or both than is given.", "The remaining notes are on the crystal's structure and ground state.", "The gap in r²SCAN is typically 20 to 30% too narrow, by our tests."], "caution": "Some of these results are doubtful; see the notes after them.", "structure": {"cell": {"a": 14.915, "b": 6.748, "c": 11.815, "beta": 124.04}, "sites": [["Hg", "8f", 0.0527, 0.2473, 0.4868], ["Hg", "8f", 0.1518, 0.3871, 0.8414], ["As", "8f", 0.1777, 0.1076, 0.3053], ["O", "8f", 0.0852, 0.0593, 0.1381], ["O", "8f", 0.1358, 0.2995, 0.3575], ["O", "8f", 0.1878, 0.0847, 0.904], ["O", "8f", 0.2034, 0.3414, 0.6752], ["F", "8f", 0.0124, 0.4147, 0.8913]], "relaxed_in": "r²SCAN", "starting_structure": "a guess, made by putting other elements into another crystal's structure, and relaxing or resizing it with learned potentials"}, "values": {"host_band_gap_eV": 3.75, "stable_charges": [2, 0], "further_charges_may_be_stable": true, "transition_levels": [{"charges": "+2/0", "above_valence_band_eV": 2.81, "below_conduction_band_eV": 0.94}]}, "ground_state": {"method": "r²SCAN", "program": "our DFT code", "energy_above_hull_meV_per_atom": 0, "magnetic_order": "none"}, "notes_on_the_results": {"notes": ["Charges from +2 to 0 were calculated, in a supercell of 96 atoms whose images lie 11.8 Å apart. There, at one mean-value k-point, away from Γ, VASP relaxed eight defect structures with PBEsol, and then, with r²SCAN, the best at each charge that the defect held. A relaxation stops, often at its first step in the second functional, once it is predicted to gain under 4 meV more in the first or 8 meV in the second, and that gain is counted. One that runs out of steps may have up to 50 meV left. The size correction (after Kumagai and Oba) uses a static permittivity of 10.7 to 15.9 by axis. Of three sites it is on the one that is lowest at a charge of +2, by 1.37 and 1.40 eV in PBEsol. Its other charges were started only there, and on another site its levels may differ. Of the four sites that O has, only three were calculated.", "VASP then ran DD-RSH-CAM on two of the defect's structures and on the perfect cell, with the atoms held. Those are the states that were stable in r²SCAN or might become so, and the hybrid hasn't tested any other charge. The valence-band top is the perfect cell's highest level, moved by r²SCAN's step from its k-point to the true top, and the gap of 3.7 eV is DD-RSH-CAM's by our DFT code. These values leave out spin–orbit coupling, which narrows the ground state's gap by 0.05 eV. DD-RSH-CAM's share of exact exchange falls from 100% at short range to 26% at long range, which is the inverse of the crystal's electronic permittivity, and is half way between at 0.4 Å.", "As the Fermi level rises through the gap, the defect's charge goes from +2 to 0. (+2/0) lies 2.81 eV above the valence-band top and 0.94 eV below the conduction-band bottom. It takes more than one electron at once (negative U), and there the charge +1 lies 0.82 eV higher by a hydrogen-like estimate. No negative state was found to be stable in the gap.", "Counting from the valence-band top, the study from r²SCAN's energies, in HSE06's gap of 2.2 eV, has (+2/0) at 1.35 eV. That puts (+2/0) 0.85 eV below HSE06's conduction-band bottom.", "At a charge of +2, one As atom nearby moves 1.3 Å away from the site, and then has 4 O at 1.67 to 1.83 Å. At a charge of 0, its nearest As (at first 1.70 Å away) moves about 0.3 Å inwards.", "At a charge of 0, DD-RSH-CAM leaves a force of 1.5 eV/Å, net of any in the perfect cell, on an atom, so that state might gain up to some tenths of an eV by relaxing.", "No run was made at a negative charge, since the search stops where PBEsol shows no level of the defect's own for more electrons, so such a state isn't ruled out.", "The study in r²SCAN has these doubts, which the hybrid hasn't tested. With the Fermi level at the valence-band top, F on O's site and a distant vacancy of F together cost 0.7 eV less, so there this vacancy may turn into such a pair."]}, "run_times": {"this_property": ["Our DFT code, r²SCAN DFPT permittivity and Born charges with their ground state (32 atoms, 60 k-points, further k-points of its own for the field's response): 4.3 min on 16 vCPUs (Intel Xeon).", "Our DFT code, RPA@r²SCAN dielectric matrix at one q-point with its ground state (32 atoms, 3 k-points, 2,056 empty bands, 150 eV screening cutoff): 2.5 min on 16 vCPUs (Intel Xeon).", "Our DFT code, DD-RSH-CAM single point (32 atoms, 45 k-points): 4.5 min on 32 vCPUs (Intel Xeon).", "Our DFT code, DD-RSH-CAM's screened stand-in single point with band energies (32 atoms, 45 k-points, bands at 1 k-point): 7.1 min on 32 vCPUs (Intel Xeon).", "Our DFT code, r²SCAN single point (32 atoms, 24 k-points): 27 s on 4 vCPUs (Intel Xeon).", "Our DFT code, r²SCAN single point (32 atoms, 72 k-points): 18 s on 16 vCPUs (Intel Xeon).", "Our DFT code, HSE06 single point with band energies (32 atoms, 45 k-points, bands at 1 k-point): 8.7 min on 32 vCPUs (Intel Xeon).", "Our DFT code, r²SCAN single point with band energies (32 atoms, 45 k-points, bands at 4 k-points): 13 s on 16 vCPUs (AMD EPYC).", "Our DFT code, r²SCAN DFPT Γ-point phonons, permittivity and Born charges with their ground state (32 atoms, 60 k-points, further k-points of its own for the field's response): 14 min on 16 vCPUs (Intel Xeon).", "pydefect, finite-size charge corrections, 8 runs: 2 to 4 s each on 4 vCPUs, summing to 25 s.", "Its runs, timed or not, include those on the perfect crystal, and the semilocal search for the defect's structures."]}}